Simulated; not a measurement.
{"material": "amorphous La₀.₇Si₀.₃O₁.₆₅ on Si", "family": "amorphous insulators on silicon, germanium and other cubic channels", "design": {"channel": "Si", "host": "La", "guest": "Si", "share": 0.3, "nitrogen": 0}, "what": "one periodic stack of amorphous La₀.₇Si₀.₃O₁.₆₅ and Si(001), with two interfaces", "formula": "La28O82Si100", "method": "A stack is periodic, with two abrupt interfaces on Si(001), and has no native oxide, interlayer, hydrogen or fixed charge. The insulator has just enough extra anions to take the electrons of the faces' cut bonds. The insulator was melted and quenched between the faces by the learned potential PET-MAD, with every mass set to 25 u, under restraints that keep the channel whole, its back bonds free of anions, the anions apart and the film unpolarised. Then r²SCAN relaxed it for up to about eight steps at one k-point, with the channel's inner planes held, and lined up the two sides by the potentials at their atoms. The insulator's edges are medians over 6 cells of the glass alone, which PET-MAD quenched and r²SCAN relaxed. They are from PBE0 with 1/ε∞ of exact exchange, in one snapshot of PET-MAD's zero-point and 300 K vibrations. The channel's edges are HSE06's at r²SCAN's lattice, with the valence edge raised as spin–orbit coupling raises r²SCAN's. The code is our DFT code, but for the channel's lattice and spin–orbit shift and the glass's ε∞, which are VASP's.", "check_against_measurements": {"summary": "This method failed its check, against internal photoemission from one group on 12 channels and photoemission from seven groups on silicon. Between channels, a change in the insulator's conduction edge over the channel's valence edge was 0.68 eV off (root mean square), where 0.5 was allowed and predicting no change gives 0.70. A change of insulator was 0.69 eV off for electrons, against 0.64, and 0.87 for holes, against 0.92. Without silica, both were about twice as far off as predicting no change. Against internal photoemission, the conduction edges of insulators other than silica lay 0.5 eV too low on silicon, on average, and 0.5 eV too high on germanium. Barriers for holes were 0.7 eV too high on average, and Al₂O₃'s and HfO₂'s on silicon 0.9 to 2.3 eV too high. Nine of the alloy channels weren't compared, SiGe among them. The channel's gap, which the barrier for electrons subtracts, is unchecked, as are the density, the permittivity and the bonds.", "properties": {}}, "caveats": ["The potential feels no long-range field, and it sets where the ions near the interface end up, and so the interface's dipole. Melting eight pairs again in r²SCAN moved their mean barriers by up to 0.7 eV, and the standard errors leave that out.", "A stack has a gap if r²SCAN gives it over 0.3 eV at its one k-point. The others are averaged in, and the mean is unsound if they are the majority.", "By our own rule, a cell is partly crystallised if its cations' strongest Bragg peak is over half a perfect crystal's. Glassy ones have 0.15 to 0.4 of it, and some lie between.", "The hybrid's gaps of these glasses can miss those of real films by about 2 eV either way. Silica's is 9.9 eV against a measured 8.9 (Afanas'ev and Stesmans, 2000)."], "against_photoemission": "This very pair wasn't compared. In the check's AlLaO₃ on Si, the insulator's conduction edge over the channel's valence edge is within 0.1 eV of one group's measured value, and the barrier for holes is 0.36 eV above what follows from that group's gap of the insulator. In the check's LaLuO₃ on Si, the insulator's conduction edge over the channel's valence edge is 0.12 eV below one group's measured value, and the barrier for holes is 0.21 eV above what follows from that group's gap of the insulator. In the check's LaScO₃ on Si, the insulator's conduction edge over the channel's valence edge is 0.18 eV below one group's measured value, and the barrier for holes is within 0.1 eV of what follows from that group's gap of the insulator. This design may miss by another amount.", "this_stack": {"electron_barrier_ev": 3.363, "hole_barrier_ev": 1.556, "r2scan_gap_at_one_k_point_ev": 0.076}, "mean_of_all_stacks": {"electron_barrier_ev": 2.28, "hole_barrier_ev": 2.641, "percent_with_a_gap": 90.0}, "partly_crystallised": false, "strongest_bragg_peak_of_the_cations": 0.376, "mean_atom_of_the_channel_faces": {"bonds_to_insulator_anions": 2.0, "bonds_to_insulator_cations": 0.0, "bonds_along_the_face": 0.0, "share_with_under_four_bonds": 0.0}, "largest_force_left_ev_angstrom": 0.192, "quench_ps": 13.8, "structure_from_learned_potential": {"lattice_angstrom": [[10.88, 0.0, 0.0], [0.0, 10.88, 0.0], [0.0, 0.0, 31.642]], "sites_fractional": [["Si", 0.979, 0.9851, 0.4286], ["Si", 0.2778, 0.2603, 0.4312], ["Si", 0.9688, 0.4716, 0.4304], ["Si", 0.2558, 0.7596, 0.4321], ["Si", 0.4702, 0.9719, 0.4289], ["Si", 0.7592, 0.2595, 0.4239], ["Si", 0.4931, 0.4663, 0.4316], ["Si", 0.7724, 0.77, 0.4315], ["Si", 0.1255, 0.37, 0.3906], ["Si", 0.374, 0.12, 0.3851], ["Si", 0.1192, 0.869, 0.3871], ["Si", 0.3751, 0.6161, 0.3923], ["Si", 0.6239, 0.3729, 0.3824], ["Si", 0.8731, 0.12, 0.3841], ["Si", 0.6234, 0.87, 0.389], ["Si", 0.8729, 0.6231, 0.3881], ["Si", 0.0023, 0.2483, 0.3443], ["Si", 0.2442, 0.9967, 0.3438], ["Si", 0.9975, 0.7457, 0.3438], ["Si", 0.2483, 0.4986, 0.3463], ["Si", 0.4979, 0.2459, 0.3423], ["Si", 0.7441, 0.9962, 0.3437], ["Si", 0.4973, 0.7435, 0.3462], ["Si", 0.7492, 0.5024, 0.343], ["Si", 0.125, 0.125, 0.3009], ["Si", 0.375, 0.375, 0.3009], ["Si", 0.125, 0.625, 0.3009], ["Si", 0.375, 0.875, 0.3009], ["Si", 0.625, 0.125, 0.3009], ["Si", 0.875, 0.375, 0.3009], ["Si", 0.625, 0.625, 0.3009], ["Si", 0.875, 0.875, 0.3009], ["Si", 0.0, 0.0, 0.2579], ["Si", 0.25, 0.25, 0.2579], ["Si", 0.0, 0.5, 0.2579], ["Si", 0.25, 0.75, 0.2579], ["Si", 0.5, 0.0, 0.2579], ["Si", 0.75, 0.25, 0.2579], ["Si", 0.5, 0.5, 0.2579], ["Si", 0.75, 0.75, 0.2579], ["Si", 0.125, 0.375, 0.2149], ["Si", 0.375, 0.125, 0.2149], ["Si", 0.125, 0.875, 0.2149], ["Si", 0.375, 0.625, 0.2149], ["Si", 0.625, 0.375, 0.2149], ["Si", 0.875, 0.125, 0.2149], ["Si", 0.625, 0.875, 0.2149], ["Si", 0.875, 0.625, 0.2149], ["Si", 0.0, 0.25, 0.1719], ["Si", 0.25, 0.0, 0.1719], ["Si", 0.0, 0.75, 0.1719], ["Si", 0.25, 0.5, 0.1719], ["Si", 0.5, 0.25, 0.1719], ["Si", 0.75, 0.0, 0.1719], ["Si", 0.5, 0.75, 0.1719], ["Si", 0.75, 0.5, 0.1719], ["Si", 0.125, 0.125, 0.1289], ["Si", 0.375, 0.375, 0.1289], ["Si", 0.125, 0.625, 0.1289], ["Si", 0.375, 0.875, 0.1289], ["Si", 0.625, 0.125, 0.1289], ["Si", 0.875, 0.375, 0.1289], ["Si", 0.625, 0.625, 0.1289], ["Si", 0.875, 0.875, 0.1289], ["Si", 0.0026, 0.9956, 0.0865], ["Si", 0.2579, 0.2459, 0.0845], ["Si", 0.9977, 0.4973, 0.0862], ["Si", 0.2534, 0.7525, 0.0861], ["Si", 0.5023, 0.9992, 0.0834], ["Si", 0.7515, 0.2518, 0.0865], ["Si", 0.4995, 0.5026, 0.0849], ["Si", 0.7577, 0.7463, 0.0857], ["Si", 0.127, 0.3745, 0.045], ["Si", 0.3836, 0.1255, 0.0367], ["Si", 0.1276, 0.8724, 0.0427], ["Si", 0.3883, 0.6435, 0.0416], ["Si", 0.629, 0.3778, 0.0433], ["Si", 0.8805, 0.1255, 0.0458], ["Si", 0.644, 0.8793, 0.0429], ["Si", 0.8778, 0.6191, 0.0406], ["Si", 0.027, 0.2212, 0.0039], ["Si", 0.2347, 0.0091, 0.9979], ["Si", 0.0248, 0.7257, 0.0], ["Si", 0.2369, 0.5271, 0.0094], ["Si", 0.54, 0.2385, 0.9956], ["Si", 0.7494, 0.0231, 0.999], ["Si", 0.5517, 0.743, 0.9967], ["Si", 0.7335, 0.5118, 0.997], ["O", 0.8751, 0.88, 0.4447], ["O", 0.0774, 0.9147, 0.7153], ["O", 0.5865, 0.1195, 0.8817], ["O", 0.0489, 0.9003, 0.5462], ["O", 0.1286, 0.1161, 0.9925], ["O", 0.1913, 0.2769, 0.925], ["La", 0.967, 0.3376, 0.6752], ["O", 0.6151, 0.882, 0.8681], ["O", 0.7394, 0.0025, 0.7375], ["O", 0.6245, 0.6147, 0.9846], ["La", 0.2756, 0.4277, 0.8295], ["O", 0.5593, 0.1679, 0.7265], ["La", 0.3655, 0.1136, 0.8974], ["O", 0.5852, 0.0009, 0.6648], ["O", 0.307, 0.4545, 0.9711], ["La", 0.9291, 0.9148, 0.8982], ["La", 0.9436, 0.0199, 0.7736], ["O", 0.4894, 0.0201, 0.4758], ["La", 0.8926, 0.3796, 0.8069], ["La", 0.5725, 0.4345, 0.7617], ["La", 0.7431, 0.5194, 0.5177], ["O", 0.3555, 0.874, 0.4374], ["O", 0.7395, 0.7033, 0.9026], ["O", 0.2031, 0.7395, 0.4793], ["O", 0.7382, 0.2221, 0.7783], ["O", 0.8662, 0.3598, 0.4408], ["O", 0.8151, 0.4637, 0.6516], ["O", 0.0196, 0.0021, 0.6237], ["O", 0.3105, 0.6399, 0.6723], ["La", 0.1844, 0.0643, 0.673], ["O", 0.1267, 0.1239, 0.5553], ["O", 0.1086, 0.3758, 0.7696], ["O", 0.3898, 0.3578, 0.4433], ["O", 0.5586, 0.8233, 0.9521], ["O", 0.3627, 0.4429, 0.6257], ["O", 0.8892, 0.6649, 0.5498], ["Si", 0.052, 0.2285, 0.9121], ["La", 0.4717, 0.7835, 0.705], ["La", 0.7951, 0.6905, 0.7391], ["O", 0.7058, 0.8595, 0.5868], ["O", 0.9703, 0.2547, 0.9568], ["O", 0.4135, 0.1605, 0.6514], ["La", 0.5718, 0.4793, 0.8964], ["O", 0.5896, 0.0352, 0.8017], ["Si", 0.7799, 0.1782, 0.5696], ["O", 0.4956, 0.6861, 0.8927], ["O", 0.3908, 0.0005, 0.7144], ["O", 0.1237, 0.2476, 0.6388], ["La", 0.5193, 0.2137, 0.5073], ["La", 0.1016, 0.6217, 0.5376], ["O", 0.2718, 0.6479, 0.8362], ["La", 0.5956, 0.3886, 0.6252], ["Si", 0.4846, 0.0885, 0.6893], ["La", 0.8234, 0.864, 0.5297], ["O", 0.4963, 0.308, 0.5691], ["O", 0.2422, 0.2018, 0.4767], ["La", 0.3032, 0.023, 0.7892], ["O", 0.1827, 0.6816, 0.5997], ["La", 0.26, 0.769, 0.9006], ["O", 0.6574, 0.5399, 0.58], ["O", 0.2125, 0.1853, 0.7332], ["La", 0.0225, 0.2735, 0.509], ["Si", 0.6111, 0.7751, 0.9055], ["O", 0.8063, 0.0004, 0.9527], ["La", 0.2375, 0.9892, 0.5056], ["Si", 0.6495, 0.0219, 0.8503], ["Si", 0.0528, 0.7815, 0.6918], ["Si", 0.2243, 0.7416, 0.6439], ["La", 0.8194, 0.0071, 0.6652], ["O", 0.3202, 0.8578, 0.6395], ["O", 0.7316, 0.7208, 0.4775], ["O", 0.8946, 0.8243, 0.785], ["O", 0.5367, 0.293, 0.9482], ["O", 0.1609, 0.5141, 0.9062], ["O", 0.4945, 0.4977, 0.826], ["O", 0.6449, 0.1297, 0.989], ["O", 0.979, 0.3129, 0.879], ["O", 0.7716, 0.1962, 0.6204], ["O", 0.5679, 0.4882, 0.4744], ["La", 0.4647, 0.7268, 0.8167], ["O", 0.8949, 0.081, 0.5571], ["O", 0.0556, 0.0863, 0.9007], ["O", 0.0617, 0.7647, 0.8758], ["O", 0.8156, 0.3036, 0.5439], ["O", 0.3472, 0.9206, 0.8612], ["O", 0.3709, 0.3967, 0.8953], ["O", 0.6606, 0.1024, 0.5524], ["O", 0.3536, 0.3662, 0.7651], ["O", 0.2323, 0.4169, 0.6972], ["O", 0.2773, 0.9553, 0.9528], ["O", 0.037, 0.6721, 0.7264], ["Si", 0.2261, 0.3318, 0.7411], ["O", 0.6635, 0.7344, 0.6781], ["La", 0.5186, 0.9755, 0.5953], ["O", 0.9999, 0.5058, 0.4788], ["La", 0.0952, 0.7345, 0.7985], ["O", 0.6925, 0.2037, 0.4639], ["O", 0.9722, 0.7655, 0.955], ["O", 0.9136, 0.7949, 0.671], ["O", 0.7759, 0.4507, 0.9528], ["O", 0.114, 0.9534, 0.8051], ["La", 0.2787, 0.2805, 0.5889], ["La", 0.785, 0.6648, 0.6243], ["La", 0.9462, 0.5762, 0.9001], ["O", 0.965, 0.5615, 0.8312], ["O", 0.7826, 0.4842, 0.7574], ["O", 0.3452, 0.8113, 0.767], ["O", 0.9375, 0.1459, 0.7013], ["O", 0.3768, 0.0678, 0.5523], ["O", 0.1375, 0.4012, 0.5455], ["La", 0.7561, 0.2316, 0.9148], ["O", 0.4815, 0.479, 0.6937], ["O", 0.7972, 0.0427, 0.8513], ["Si", 0.0294, 0.0242, 0.5743], ["O", 0.3069, 0.191, 0.8382], ["Si", 0.3452, 0.4908, 0.6731], ["Si", 0.2538, 0.4154, 0.9254], ["Si", 0.6602, 0.1082, 0.761], ["O", 0.1379, 0.6257, 0.9887], ["O", 0.5803, 0.6667, 0.759], ["O", 0.0367, 0.0531, 0.4689], ["O", 0.7336, 0.3794, 0.866]]}, "structure_after_r2scan": {"lattice_angstrom": [[10.88, 0.0, 0.0], [0.0, 10.88, 0.0], [0.0, 0.0, 31.642]], "sites_fractional": [["Si", 0.9716, 0.9878, 0.4287], ["Si", 0.2711, 0.2609, 0.4312], ["Si", 0.9671, 0.476, 0.4299], ["Si", 0.2543, 0.7658, 0.4338], ["Si", 0.4749, 0.9703, 0.4314], ["Si", 0.7544, 0.2646, 0.4261], ["Si", 0.4847, 0.4693, 0.4311], ["Si", 0.7694, 0.7704, 0.4309], ["Si", 0.1219, 0.3711, 0.3898], ["Si", 0.3747, 0.1193, 0.3867], ["Si", 0.1176, 0.8731, 0.3873], ["Si", 0.3701, 0.6209, 0.3917], ["Si", 0.62, 0.3752, 0.3823], ["Si", 0.866, 0.1229, 0.3839], ["Si", 0.621, 0.8697, 0.388], ["Si", 0.8715, 0.6257, 0.387], ["Si", 0.9997, 0.2475, 0.3446], ["Si", 0.2457, 0.9974, 0.3446], ["Si", 0.9986, 0.7473, 0.344], ["Si", 0.2473, 0.4984, 0.3463], ["Si", 0.4968, 0.2447, 0.3431], ["Si", 0.7424, 0.9954, 0.3436], ["Si", 0.4958, 0.7437, 0.3459], ["Si", 0.7483, 0.5018, 0.3433], ["Si", 0.125, 0.125, 0.3009], ["Si", 0.375, 0.375, 0.3009], ["Si", 0.125, 0.625, 0.3009], ["Si", 0.375, 0.875, 0.3009], ["Si", 0.625, 0.125, 0.3009], ["Si", 0.875, 0.375, 0.3009], ["Si", 0.625, 0.625, 0.3009], ["Si", 0.875, 0.875, 0.3009], ["Si", 0.0, 0.0, 0.2579], ["Si", 0.25, 0.25, 0.2579], ["Si", 0.0, 0.5, 0.2579], ["Si", 0.25, 0.75, 0.2579], ["Si", 0.5, 0.0, 0.2579], ["Si", 0.75, 0.25, 0.2579], ["Si", 0.5, 0.5, 0.2579], ["Si", 0.75, 0.75, 0.2579], ["Si", 0.125, 0.375, 0.2149], ["Si", 0.375, 0.125, 0.2149], ["Si", 0.125, 0.875, 0.2149], ["Si", 0.375, 0.625, 0.2149], ["Si", 0.625, 0.375, 0.2149], ["Si", 0.875, 0.125, 0.2149], ["Si", 0.625, 0.875, 0.2149], ["Si", 0.875, 0.625, 0.2149], ["Si", 0.0, 0.25, 0.1719], ["Si", 0.25, 0.0, 0.1719], ["Si", 0.0, 0.75, 0.1719], ["Si", 0.25, 0.5, 0.1719], ["Si", 0.5, 0.25, 0.1719], ["Si", 0.75, 0.0, 0.1719], ["Si", 0.5, 0.75, 0.1719], ["Si", 0.75, 0.5, 0.1719], ["Si", 0.125, 0.125, 0.1289], ["Si", 0.375, 0.375, 0.1289], ["Si", 0.125, 0.625, 0.1289], ["Si", 0.375, 0.875, 0.1289], ["Si", 0.625, 0.125, 0.1289], ["Si", 0.875, 0.375, 0.1289], ["Si", 0.625, 0.625, 0.1289], ["Si", 0.875, 0.875, 0.1289], ["Si", 0.0019, 0.9964, 0.0873], ["Si", 0.2558, 0.2469, 0.0849], ["Si", 0.9964, 0.4989, 0.0865], ["Si", 0.2534, 0.7522, 0.0864], ["Si", 0.5, 0.0016, 0.084], ["Si", 0.7497, 0.2531, 0.0871], ["Si", 0.4995, 0.504, 0.0853], ["Si", 0.756, 0.7473, 0.0859], ["Si", 0.1245, 0.375, 0.0456], ["Si", 0.3811, 0.1284, 0.0373], ["Si", 0.1269, 0.874, 0.044], ["Si", 0.3881, 0.6435, 0.0416], ["Si", 0.6293, 0.3811, 0.0439], ["Si", 0.8776, 0.1257, 0.0473], ["Si", 0.6402, 0.8813, 0.0442], ["Si", 0.8766, 0.6217, 0.0409], ["Si", 0.0221, 0.222, 0.0051], ["Si", 0.2311, 0.0113, 0.9993], ["Si", 0.0252, 0.7293, 0.001], ["Si", 0.2357, 0.5271, 0.0102], ["Si", 0.5368, 0.2433, 0.9971], ["Si", 0.7442, 0.0263, 0.0006], ["Si", 0.5492, 0.7463, 0.9973], ["Si", 0.7323, 0.5154, 0.9968], ["O", 0.8704, 0.8812, 0.4442], ["O", 0.0395, 0.9132, 0.7118], ["O", 0.5631, 0.1289, 0.8827], ["O", 0.0291, 0.9001, 0.5425], ["O", 0.1247, 0.118, 0.9944], ["O", 0.1758, 0.2824, 0.9276], ["La", 0.9169, 0.3117, 0.6656], ["O", 0.5993, 0.8916, 0.8686], ["O", 0.7182, 0.9882, 0.7371], ["O", 0.6239, 0.6192, 0.9865], ["La", 0.2614, 0.4327, 0.8286], ["O", 0.5572, 0.174, 0.7273], ["La", 0.3432, 0.1176, 0.8973], ["O", 0.5636, 0.0045, 0.6654], ["O", 0.3013, 0.4558, 0.9709], ["La", 0.9115, 0.9153, 0.8977], ["La", 0.9288, 0.0277, 0.7705], ["O", 0.5168, 0.0107, 0.4773], ["La", 0.8798, 0.3842, 0.8064], ["La", 0.5509, 0.4473, 0.7588], ["La", 0.7264, 0.5167, 0.5191], ["O", 0.3556, 0.8781, 0.4401], ["O", 0.7444, 0.7306, 0.9047], ["O", 0.197, 0.7439, 0.4799], ["O", 0.7548, 0.2033, 0.7763], ["O", 0.8655, 0.3635, 0.4389], ["O", 0.7578, 0.4562, 0.6516], ["O", 0.9961, 0.9953, 0.6206], ["O", 0.2978, 0.6495, 0.6728], ["La", 0.1517, 0.0654, 0.6741], ["O", 0.1065, 0.1239, 0.5546], ["O", 0.0976, 0.3914, 0.7737], ["O", 0.381, 0.3618, 0.4411], ["O", 0.5529, 0.8269, 0.9532], ["O", 0.3328, 0.4522, 0.6247], ["O", 0.8695, 0.6645, 0.5518], ["Si", 0.0376, 0.2342, 0.9135], ["La", 0.4581, 0.8051, 0.7042], ["La", 0.7792, 0.6988, 0.7422], ["O", 0.6898, 0.8681, 0.5884], ["O", 0.9587, 0.2554, 0.9594], ["O", 0.4311, 0.195, 0.6496], ["La", 0.5554, 0.4763, 0.8932], ["O", 0.5797, 0.0465, 0.8026], ["Si", 0.7683, 0.1806, 0.5709], ["O", 0.4988, 0.6874, 0.8928], ["O", 0.3658, 0.0321, 0.7105], ["O", 0.1024, 0.2429, 0.6382], ["La", 0.4997, 0.2151, 0.5065], ["La", 0.0845, 0.6265, 0.5391], ["O", 0.2596, 0.6584, 0.8355], ["La", 0.5584, 0.3866, 0.6241], ["Si", 0.4749, 0.1082, 0.6883], ["La", 0.8031, 0.8597, 0.5304], ["O", 0.4599, 0.3201, 0.5629], ["O", 0.2393, 0.2038, 0.477], ["La", 0.2882, 0.0421, 0.7879], ["O", 0.1735, 0.6896, 0.599], ["La", 0.2438, 0.7731, 0.9008], ["O", 0.6294, 0.5452, 0.5771], ["O", 0.1731, 0.1956, 0.7331], ["La", 0.0039, 0.2762, 0.5091], ["Si", 0.607, 0.7838, 0.9058], ["O", 0.799, 0.0025, 0.9546], ["La", 0.2176, 0.9889, 0.5061], ["Si", 0.6315, 0.0329, 0.8519], ["Si", 0.0355, 0.7749, 0.6902], ["Si", 0.2107, 0.7488, 0.6439], ["La", 0.7969, 0.9775, 0.6642], ["O", 0.3045, 0.8674, 0.6399], ["O", 0.7244, 0.7183, 0.4757], ["O", 0.8772, 0.83, 0.7885], ["O", 0.5341, 0.3003, 0.9503], ["O", 0.1543, 0.5212, 0.9071], ["O", 0.4757, 0.5032, 0.8248], ["O", 0.6403, 0.1333, 0.9921], ["O", 0.9645, 0.323, 0.8819], ["O", 0.7749, 0.1877, 0.6219], ["O", 0.5553, 0.491, 0.4741], ["La", 0.4508, 0.738, 0.8167], ["O", 0.8742, 0.0801, 0.5531], ["O", 0.039, 0.0925, 0.9019], ["O", 0.0494, 0.771, 0.8755], ["O", 0.8082, 0.3093, 0.5477], ["O", 0.3296, 0.927, 0.8617], ["O", 0.3579, 0.3907, 0.8951], ["O", 0.6376, 0.1222, 0.5573], ["O", 0.336, 0.3605, 0.7638], ["O", 0.2121, 0.4272, 0.698], ["O", 0.2705, 0.9564, 0.9543], ["O", 0.0213, 0.674, 0.7277], ["Si", 0.2024, 0.3402, 0.7411], ["O", 0.6564, 0.7602, 0.6791], ["La", 0.5002, 0.9792, 0.5955], ["O", 0.9961, 0.5113, 0.4779], ["La", 0.0779, 0.7415, 0.7989], ["O", 0.6927, 0.2194, 0.4682], ["O", 0.9773, 0.771, 0.9559], ["O", 0.9021, 0.7722, 0.6656], ["O", 0.7743, 0.4591, 0.9522], ["O", 0.1028, 0.9615, 0.8006], ["La", 0.2534, 0.2872, 0.5885], ["La", 0.7538, 0.6574, 0.6251], ["La", 0.9349, 0.5776, 0.9004], ["O", 0.9491, 0.5663, 0.8322], ["O", 0.7615, 0.4912, 0.7603], ["O", 0.3469, 0.8357, 0.7656], ["O", 0.917, 0.13, 0.6979], ["O", 0.36, 0.0648, 0.5502], ["O", 0.1106, 0.4059, 0.5473], ["La", 0.7472, 0.2317, 0.9137], ["O", 0.4613, 0.4811, 0.691], ["O", 0.7777, 0.058, 0.8572], ["Si", 0.0076, 0.0225, 0.5718], ["O", 0.2812, 0.1987, 0.8389], ["Si", 0.3227, 0.4988, 0.6727], ["Si", 0.2434, 0.4179, 0.9255], ["Si", 0.6551, 0.1048, 0.7604], ["O", 0.1365, 0.6274, 0.9915], ["O", 0.561, 0.6726, 0.7575], ["O", 0.0277, 0.0618, 0.4677], ["O", 0.7206, 0.3799, 0.865]]}, "definitions": "The barrier for holes is the channel's valence edge less the insulator's, and that for electrons is the insulator's conduction edge less the channel's. By our own rule, the glass's valence edge passes over one filled level for every 20 anions, which in oxides usually puts it 0.2 to 0.7 eV under the highest, and with nitrogen can put it further. Its conduction edge passes over up to as many empty levels that are spread over fewer than ten atoms.", "run_times": ["r²SCAN and HSE06 on the channel's crystal in our DFT code (8 atoms): 26 s on 16 vCPUs (Intel Xeon).", "melt, quench and vibrations of the glass with PET-MAD, 6 runs (98 atoms): 1,743 to 2,119 s each on 4 vCPUs (AMD EPYC).", "r²SCAN relaxation of the glass in our DFT code, 6 runs (98 atoms): 202 to 848 s each on 16 vCPUs (AMD EPYC, Intel Xeon).", "levels of the glass in our DFT code, once with HSE06 and twice with dielectric-dependent PBE0, 6 runs (98 atoms): 207 to 514 s each on 16 vCPUs (AMD EPYC).", "melt and quench of the insulator on the channel with PET-MAD, 10 runs (210 atoms): 507 to 1,157 s each on 16 vCPUs (AMD EPYC, Intel Xeon).", "r²SCAN relaxation of the stack in our DFT code, 10 runs (210 atoms): 143 to 371 s each on 16 vCPUs (AMD EPYC, Intel Xeon)."]}